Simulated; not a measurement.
{"formula": "CsPmTiSe4", "space_group": "P2_1/m", "property": "effective masses", "method": {"name": "r²SCAN+rVV10 without spin–orbit coupling or phonons, as the bare bands' conductivity masses, averaged over each edge's carriers at 300 K", "program": "Our DFT code and BoltzTraP2 26.3.1", "known_error": "We have no test with 4f electrons in the core, and in our tests against HSE06 with spin–orbit coupling, r²SCAN's mean masses were 8% off for the electrons of 12 semiconductors and 13% off for the holes of nine, which were mostly too light."}, "notes": ["A carrier's mass is the harmonic mean over directions.", "The distance to the next band is the least at one k-point, among the states within 0.1 eV of the edge.", "Real 4f levels, which are left out, can lie within the gap, and then take the place of a band edge.", "Coordinates of k are in the reciprocal axes of the conventional cell.", "The remaining notes are on the crystal's structure and ground state.", "Pm is calculated as trivalent, with its 4f electrons held in the core, so their moment and levels are left out. Its PAW file is pslibrary's, regenerated with an added f projector that was set by agreement with VASP.", "The gap in r²SCAN+rVV10 is typically 20 to 30% too narrow, by our tests."], "caution": "Some of these results are doubtful; see the notes after them.", "structure": {"cell": {"a": 6.85, "b": 7.024, "c": 9.775, "beta": 109.44}, "sites": [["Cs", "2e", 0.2384, 0.25, 0.4401], ["Pm", "2e", 0.2796, 0.25, 0.9552], ["Ti", "2e", 0.7178, 0.25, 0.8303], ["Se", "2e", 0.921, 0.25, 0.6775], ["Se", "2e", 0.9312, 0.25, 0.0732], ["Se", "4f", 0.4789, 0.5085, 0.794]], "relaxed_in": "r²SCAN+rVV10", "starting_structure": "a calculated one from the Alexandria database"}, "values": {"electron_mass_mₑ": 2.1, "electron_masses_by_direction_mₑ": {"along b": 0.98, "at 12° from a": 4.1, "at 12° from the normal to the ab plane": 7.3}, "electron_density_of_states_mass_mₑ": 3.6, "effective_density_of_conduction_states_at_300_K_per_cm3": 1.7e+20, "conduction_bottom_at": "zone-boundary point k = (0, 0, 0.5)", "distance_to_the_next_conduction_band_eV": 0.05, "hole_mass_mₑ": 1.0, "hole_masses_by_direction_mₑ": {"along b": 0.43, "at 2° from a": 2.2, "at 2° from the normal to the ab plane": 7.7}, "hole_density_of_states_mass_mₑ": 2.3, "effective_density_of_valence_states_at_300_K_per_cm3": 8.9e+19, "valence_top_at": "near k = (0.33, 0, 0.25)", "distance_to_the_next_valence_band_eV": 0.01}, "ground_state": {"method": "r²SCAN+rVV10", "program": "our DFT code", "energy_above_hull_meV_per_atom": 17, "magnetic_order_without_4f_moments": "none"}, "notes_on_the_results": {"notes": ["HSE06 puts the conduction bottom at zone-boundary point k = (0.5, 0, 0), so the electrons' masses may differ from these."]}, "run_times": {"this_property": ["Our DFT code, r²SCAN+rVV10 single point with band energies, 5 runs (14 atoms, 24 k-points): from 16 s (bands at 42 k-points) to 43 s (bands at 221 k-points) on 16 vCPUs (Intel Xeon), summing to 2.9 min.", "Our DFT code, r²SCAN+rVV10 single point with band energies, 2 runs (14 atoms, 24 k-points): 27 s (bands at 1 k-point) and 28 s (bands at 5 k-points) on 4 vCPUs (Intel Xeon).", "BoltzTraP2, band interpolation and Boltzmann transport (14 atoms, 9 bands, 484 irreducible k-points): 27 s on 4 vCPUs (AMD EPYC).", "Together these used 52 vCPU-minutes."]}}